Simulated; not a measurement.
{"formula": "Mg10Si3O14(OH)4", "space_group": "Pnnm", "property": "band gap", "method": {"name": "HSE06, without phonons or spin–orbit coupling, but for the values that name the coupling", "program": "dft"}, "notes": ["The remaining notes are on the crystal's structure and ground state.", "The measured crystal that matches it was made under high pressure, and may be only metastable at normal pressure."], "structure": {"cell": {"a": 5.098, "b": 13.979, "c": 8.718}, "sites": [["Mg", "4e", 0, 0, 0.3417], ["Mg", "4f", 0, 0.5, 0.3215], ["Mg", "4g", 0.3315, 0.1737, 0], ["Mg", "8h", 0.1577, 0.8235, 0.176], ["H", "8h", 0.0782, 0.1915, 0.3977], ["Si", "2a", 0, 0, 0], ["Si", "4g", 0.0144, 0.3763, 0], ["O", "4g", 0.0075, 0.2586, 0], ["O", "4g", 0.293, 0.5857, 0], ["O", "4g", 0.3043, 0.921, 0], ["O", "8h", 0.0181, 0.2475, 0.3413], ["O", "8h", 0.1447, 0.0733, 0.1452], ["O", "8h", 0.1681, 0.4135, 0.1565]], "relaxed_in": "r²SCAN", "starting_structure": "a measured one from the Crystallography Open Database"}, "values": {"band_gap_eV": 7.12, "gap_type": "direct", "valence_top_at": "Γ", "conduction_bottom_at": "Γ", "least_direct_gap_eV": 7.12, "band_gap_with_spin_orbit_eV": 7.12}, "ground_state": {"method": "r²SCAN", "program": "dft", "energy_above_hull_meV_per_atom": 19, "band_gap_eV": 6.09, "magnetic_order": "none"}, "notes_on_the_results": {"notes": ["Spin–orbit coupling doesn't change the gap in r²SCAN on this structure, and so is taken not to change HSE06's."], "on_the_method": {"known_error": "In our tests on 19 crystals other than halides to which it gave over 6 eV, HSE06 missed the measured gap, mostly an edge of absorption, by 0.65 eV on average, and was usually too narrow."}}, "run_times": {"this_property": ["HSE06 single point with band energies (70 atoms, 18 k-points, bands at 7 k-points): 27 s on 32 vCPUs (AMD EPYC).", "r²SCAN+SOC single point with band energies (70 atoms, 16 k-points, with a search for the band edges over many further k-points): 42 s on 16 vCPUs (AMD EPYC).", "Together these used 26 vCPU-minutes.", "Of these, the runs added for a study of the band edges with spin–orbit coupling (methods run: r²SCAN+SOC) used 11 vCPU-minutes.", "A calculation may also rest on runs that weren't added for it."]}}